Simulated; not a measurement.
{"formula": "C2H4O6P2Sn2", "space_group": "P2_1/c", "property": "Mössbauer parameters", "of": {"nucleus": "119Sn"}, "method": {"name": "r²SCAN+rVV10", "program": "dft", "known_error": "In our tests its isomer shifts missed 27 measured ones by 0.12 mm/s on average, and its splittings were typically a quarter off, and too large for tin(II)."}, "notes": ["The parameters are for atoms at rest. Velocities are for the γ ray of 23.87 keV. The splitting has the sign of eQVzz, for the excited level's tabulated quadrupole moment Q of −132 mb (Stone, IAEA, INDC(NDS)-0833, 2021).", "The isomer shift is against CaSnO₃ or SnO₂, from the density at the nucleus by a straight line that is fitted to the measured shifts of 27 sites. How well it ranks similar crystals hasn't been tested.", "Spin–orbit coupling is left out, which can move the gradients at and beside Sn. In our tests it moved some heavy elements' by next to nothing, and Bi's in Bi₂Se₃ by over half.", "The remaining notes are on the crystal's structure and ground state.", "The gap in r²SCAN+rVV10 is typically 20 to 30% too narrow, by our tests."], "values": {"sites": {"Sn": {"isomer_shift_mm_per_s": 3.28, "quadrupole_splitting_mm_per_s": 2.07, "Vzz_1e21_V_per_m2": -24.9, "asymmetry": 0.2, "Vzz_axis": "at 40° to its shortest bond (to O)"}}}, "structure": {"cell": {"a": 4.614, "b": 13.357, "c": 6.411, "beta": 99.71}, "sites": [["Sn", "4e", 0.1124, 0.1537, 0.0206], ["H", "4e", 0.1988, 0.5126, 0.8564], ["H", "4e", 0.4719, 0.0725, 0.683], ["C", "4e", 0.4104, 0.5415, 0.9372], ["P", "4e", 0.3242, 0.6435, 0.1], ["O", "4e", 0.1157, 0.7114, 0.9512], ["O", "4e", 0.1873, 0.5972, 0.2789], ["O", "4e", 0.3898, 0.2005, 0.3096]], "relaxed_in": "r²SCAN+rVV10", "starting_structure": "a measured one from the Crystallography Open Database"}, "ground_state": {"method": "r²SCAN+rVV10", "program": "dft", "energy_above_hull_meV_per_atom": 9, "magnetic_order": "none"}, "notes_on_the_results": {"notes": ["By Löwdin's projections, Sn's valence shell holds 1.75 s and 1.29 p electrons, of which the p orbital along the axis of Vzz holds 0.62 electrons, and the two across it 0.33 each on average. These counts move charge from anions to cations, so they compare only between sites with like neighbours, and to about 0.03 electron. In our tests such counts followed large changes of a gradient, but not always those of about 10%. In a few test crystals an s electron was worth about +3.6 mm/s of shift, and a p electron −0.4."]}, "run_times": {"this_property": ["r²SCAN+rVV10 single point with electric field gradients (32 atoms, 96 k-points): 14 s on 16 vCPUs (AMD EPYC).", "r²SCAN+rVV10 single point (32 atoms, 96 k-points): 21 s on 16 vCPUs (AMD EPYC).", "Together these used 9.3 vCPU-minutes."]}}